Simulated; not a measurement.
{"formula": "Pb3HgBr6", "space_group": "P2_1/m", "property": "Bader charges", "method": {"name": "r²SCAN+rVV10, with Bader's analysis of the density", "program": "our DFT code", "known_error": "In our tests on over 100 crystals, our DFT code's and VASP's mean charges of an element differed by 0.01 e in the median, and by about 0.3 e at most, in perchlorates, where our DFT code's match a calculation with all the electrons."}, "notes": ["A Bader charge is not an oxidation state: in a salt it's usually smaller, and in an alloy it also counts how the atoms share the space.", "Our own script averages the atoms' charges, and gives any maximum of the density on a bond between two like atoms of a non-metal or metalloid to those atoms.", "The values leave out spin–orbit coupling.", "The remaining notes are on the crystal's structure and ground state.", "Without spin–orbit coupling, the gap in r²SCAN+rVV10 of a halide of Tl or Pb is typically about 10% too narrow.", "With spin–orbit coupling a gap in r²SCAN+rVV10 is usually too narrow, so it needn't be nearer the real one than the gap without."], "caution": "The crystal's structure or ground state is in some doubt; see the notes after the results.", "values": {"mean_charges_e": {"Pb": 1.2, "Hg": 0.03, "Br": -0.61}, "mean_basin_volumes_Å3": {"Pb": 24.7, "Hg": 35.5, "Br": 35.7}}, "structure": {"cell": {"a": 12.158, "b": 4.423, "c": 15.021, "beta": 126.13}, "sites": [["Pb", "2e", 0.0455, 0.25, 0.1603], ["Pb", "2e", 0.2602, 0.25, 0.7678], ["Pb", "2e", 0.6561, 0.25, 0.4719], ["Hg", "2e", 0.4755, 0.25, 0.0988], ["Br", "2e", 0.3498, 0.25, 0.3839], ["Br", "2e", 0.4582, 0.25, 0.6929], ["Br", "2e", 0.755, 0.25, 0.0893], ["Br", "2e", 0.8513, 0.25, 0.3961], ["Br", "2e", 0.8437, 0.25, 0.8999], ["Br", "2e", 0.9597, 0.25, 0.6918]], "relaxed_in": "r²SCAN+rVV10", "starting_structure": "a calculated one from the Alexandria database"}, "ground_state": {"method": "r²SCAN+rVV10", "program": "our DFT code", "energy_above_hull_meV_per_atom": 53, "magnetic_order": "none"}, "notes_on_the_results": {"notes": ["The remaining notes are on the crystal's structure and ground state.", "The crystal's relaxation moved far from the starting structure.", "The crystal's strongest bonds, judged by their lengths, formed layers before its relaxation, and now form a three-dimensional network."]}, "run_times": {"this_property": ["Our DFT code, r²SCAN+rVV10 single point with Bader charges (20 atoms, 60 k-points): 26 s on 16 vCPUs (Intel Xeon)."]}}